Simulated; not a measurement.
{"material": "Pnma Ni₂Si(001) on I4₁/amd Sn(100)", "family": "joints between two conductors", "design": {"substrate": "Sn", "film": "Ni2Si", "fit": 1}, "method": "One abrupt interface between two stoichiometric slabs in vacuum, at 0 K, with the film strained to the substrate. Indices are on the axes of each space group's standard setting. Each crystal was relaxed beforehand in r²SCAN+rVV10 in VASP. The learned potential PET-MAD ranked its faces and endings, and with D3 chose the arrangement, and but for magnetic metals and some other magnets set the film's thinning and inner displacements and each slab's far face, which DFT holds as they are. r²SCAN+rVV10 in our DFT code (PAW, 480 eV, dipole correction) relaxed up to 6 Å on each side of the interface, and the same atoms of each slab alone, for up to three pairs of endings. The values are those of the pair with the highest work of separation less the cost of its two cuts, which is the potential's less what the bare slabs gain in DFT.", "check_against_measurements": {"summary": "The works were compared with published values for 30 pairs. The 6 pairs of solid elements, whose values rest on estimated surface energies, were 0.27 J/m² off (root mean square), but the 24 of a metal on a carbide, nitride or boride, mostly measured as liquid drops and then raised by 28% (the median by which the solid metals' calculated surface energies exceed their liquids' measured surface tensions), were 1.3 J/m² too high on average, and their differences hardly beat predicting none (1.15 against 1.26 J/m²). The work functions of 41 faces, nearly all of elements, were 0.31 eV off, and 0.11 eV too low on average. Works between other compounds, and the distance, are unchecked. About a fifth of the library was added after this comparison: most of its magnets, ordered alloys and semimetals, every crystal of over 24 atoms, and those with Pr, Nd or a noble gas.", "properties": {"work of separation": {"bar": "missed, with an error in a change of 1.18 J/m², against a bar of 0.45 and 1.44 for predicting no change", "least_change_taken_as_resolved": "1.45 J/m²"}, "contact potential": {"bar": "missed, with an error in a change of 0.41 eV, against a bar of 0.30 and 0.82 for predicting no change", "least_change_taken_as_resolved": "0.45 eV"}}}, "warnings": ["Nothing tests how far the two crystals would react in time, or whether this interface could be grown. Other faces, endings or oxygen contents can give very different values."], "caution": "Some of these results are doubtful; see the notes after them.", "substrate": {"formula": "Sn", "space_group": "I4_1/amd", "lattice_lengths_A": [5.836, 5.836, 3.185], "face": "(100)", "cells_in_the_ending": 1, "outer_planes_before_relaxing": "Sn₂, Sn₂ at 2.9 Å", "bare_work_function_eV": 4.08}, "film": {"formula": "Ni2Si", "space_group": "Pnma", "lattice_lengths_A": [4.913, 3.698, 6.996], "face": "(001)", "cells_in_the_ending": 1, "outer_planes_before_relaxing": "Ni, Si at 0.6 Å, Ni at 1.0 Å, Ni at 1.9 Å", "on_the_relaxed_bare_face": "each element's outermost atom lies at a depth of 0.0 Å for Ni and 0.5 Å for Si", "note": "The lattice lengths are the unstrained crystal's, and the bare levels the strained film's.", "bare_work_function_eV": 4.69}, "fit": "4 cells of Ni₂Si(001) on 4 of Sn(100), with [1-10] along [001], in 74.4 Å² and 128 atoms; the film is strained by +4.0% and −1.6% in the plane and −0.9% along its normal", "values": {"work_of_separation_J_per_m2": 2.29, "shortest_distance_across_A": 2.56, "contact_potential_eV": 0.62}, "standard_errors": {"contact_potential_eV": 0.03, "shortest_distance_across_A": 0.01}, "definitions": {"work_of_separation_J_per_m2": "The energy to part the interface into two relaxed slabs, with the film still strained.", "shortest_distance_across_A": "The shortest distance between an atom of the substrate and one of the film.", "contact_potential_eV": "The film's work function less the substrate's, on the bare faces that join.", "standard_errors": "Rough allowances for tied endings, a field in a slab, charge in r²SCAN's bands or a semimetal's gap on the k-mesh. They aren't statistical, and leave out the method's own error."}, "search": ["the learned potential PET-MAD, with D3's dispersion, relaxed 30 placings of 3 pairs of endings, and has a work of separation of 2.54 J/m² for this one", "Sn ends, before relaxing and in one cell of its face, in Sn₂, Sn₂ at 2.9 Å", "Ni₂Si ends, before relaxing and in one cell of its face, in Ni, Si at 0.6 Å, Ni at 1.0 Å, Ni at 1.9 Å"], "other_endings": ["in the same DFT with Ni₂Si ending in Ni, Si at 0.4 Å, Ni at 1.0 Å, Ni at 1.6 Å, which ranks 0.01 J/m² behind: contact potential +0.55 eV and work of separation 2.29 J/m², with a bare work function of 4.63 eV for Ni₂Si and Ni–Sn nearest across (its joined cell's furthest atom, of Sn, moved 1.00 Å; less sure, for a slab that may have changed form)", "in the same DFT with Ni₂Si ending in Si, Ni at 0.4 Å, Ni at 1.2 Å, Si at 1.6 Å, which ranks 0.49 J/m² behind: contact potential +0.90 eV and work of separation 1.85 J/m², with a bare work function of 4.98 eV for Ni₂Si and Si–Sn nearest across (its joined cell's furthest atom, of Sn, moved 1.13 Å; less sure, for a slab that may have changed form)", "another pair of endings ties with the first, in this ranking or in the potential's alone, so its values could have come first"], "bonding": "shortest distance across 2.56 Å (Ni–Sn, the film's atom first); contacts within 1.17 times their covalent radii and 0.7 Å of both atoms' shortest: Ni–Sn 40.3 per nm² at 2.56–3.04 Å, Si–Sn 5.4 per nm² at 2.86–2.91 Å", "structure": {"cell_A": [[-6.371, 0.0, 0.0], [-3.185, -11.673, 0.0], [0.0, 0.0, 38.4]], "symbols": "Sn Sn Sn Sn Sn Sn Sn Sn Sn Sn Sn Sn Sn Sn Sn Sn Sn Sn Sn Sn Sn Sn Sn Sn Sn Sn Sn Sn Sn Sn Sn Sn Ni Si Ni Ni Si Ni Ni Si Ni Ni Si Ni Ni Si Ni Ni Si Ni Ni Si Ni Ni Si Ni Ni Si Ni Ni Si Ni Ni Si Ni Ni Si Ni Ni Si Ni Ni Si Ni Ni Si Ni Ni Si Ni Ni Si Ni Ni Si Ni Ni Si Ni Ni Si Ni Ni Si Ni Ni Si Ni Ni Si Ni Ni Si Ni Ni Si Ni Ni Si Ni Ni Si Ni Ni Si Ni Ni Si Ni Ni Si Ni Ni Si Ni Ni Si Ni", "substrate_atoms": 32, "positions_from_the_learned_potential_A": [[-3.62, -2.91, 7.57], [-6.81, -5.83, 7.61], [-5.42, -5.84, 10.32], [-4.95, -2.92, 10.31], [-3.72, -2.93, 13.1], [-6.67, -5.81, 13.11], [-6.07, -5.87, 15.99], [-3.82, -2.86, 16.01], [-6.81, -2.91, 7.57], [-3.62, -5.83, 7.61], [-2.24, -5.84, 10.32], [-1.76, -2.92, 10.31], [-6.98, -2.87, 13.31], [-3.35, -5.86, 13.35], [-3.06, -5.73, 16.72], [-7.07, -2.78, 16.71], [-3.62, -8.75, 7.57], [-6.81, -11.67, 7.61], [-2.24, -0.0, 10.32], [-4.95, -8.76, 10.31], [-3.88, -8.76, 13.16], [-6.51, -11.66, 13.19], [-4.77, -11.55, 15.84], [-5.52, -8.68, 16.8], [-6.81, -8.75, 7.57], [-3.62, -11.67, 7.61], [-5.42, -0.0, 10.32], [-8.13, -8.76, 10.31], [-6.92, -8.76, 13.18], [-9.53, -11.66, 13.22], [-7.95, -11.62, 16.81], [-8.55, -8.76, 15.87], [-5.41, -8.68, 30.83], [-0.33, -0.69, 30.34], [-5.43, -10.99, 29.98], [-2.91, -10.46, 29.19], [-4.71, -9.16, 28.78], [-6.1, -1.1, 28.08], [-4.91, -11.33, 27.55], [-9.12, -10.62, 26.89], [-4.85, -9.02, 26.53], [-0.3, -0.78, 25.69], [-5.58, -10.84, 25.34], [-3.43, -10.14, 24.67], [-5.42, -8.68, 24.08], [-0.41, -0.63, 23.41], [-5.49, -10.98, 23.09], [-9.2, -10.49, 22.22], [-4.75, -9.14, 21.9], [-6.08, -1.13, 21.16], [-4.83, -11.32, 20.76], [-9.15, -10.58, 19.94], [-4.91, -9.01, 19.59], [-0.3, -0.78, 18.67], [-5.5, -10.97, 18.63], [-3.53, -10.12, 17.7], [-7.8, -11.6, 30.83], [-2.72, -3.6, 30.34], [-4.63, -2.24, 29.98], [-2.11, -1.71, 29.19], [-3.92, -0.4, 28.78], [-2.12, -4.02, 28.08], [-4.11, -2.57, 27.55], [-1.96, -1.86, 26.89], [-4.05, -0.26, 26.53], [-2.69, -3.7, 25.69], [-4.79, -2.09, 25.34], [-2.63, -1.38, 24.67], [-7.81, -11.6, 24.08], [-2.8, -3.55, 23.41], [-4.69, -2.23, 23.09], [-2.04, -1.73, 22.23], [-3.96, -0.39, 21.9], [-2.09, -4.04, 21.15], [-4.04, -2.57, 20.76], [-1.97, -1.84, 19.95], [-4.11, -0.26, 19.59], [-2.69, -3.71, 18.64], [-4.69, -2.21, 18.64], [-2.67, -1.34, 17.74], [-7.0, -2.85, 30.83], [-5.11, -6.52, 30.34], [-7.02, -5.16, 29.98], [-4.5, -4.63, 29.19], [-6.31, -3.32, 28.78], [-4.5, -6.94, 28.08], [-6.5, -5.49, 27.55], [-4.35, -4.78, 26.89], [-6.44, -3.18, 26.53], [-5.08, -6.62, 25.69], [-7.18, -5.0, 25.34], [-5.02, -4.3, 24.67], [-7.01, -2.84, 24.08], [-5.19, -6.46, 23.41], [-7.08, -5.15, 23.08], [-4.43, -4.65, 22.22], [-6.34, -3.31, 21.9], [-4.48, -6.96, 21.15], [-6.44, -5.49, 20.73], [-4.35, -4.75, 19.95], [-6.5, -3.18, 19.59], [-5.08, -6.62, 18.67], [-7.1, -5.12, 18.59], [-5.11, -4.27, 17.74], [-3.02, -5.76, 30.83], [-7.5, -9.44, 30.34], [-3.04, -8.07, 29.98], [-6.89, -7.54, 29.19], [-2.32, -6.24, 28.78], [-6.89, -9.85, 28.08], [-2.52, -8.41, 27.55], [-6.73, -7.7, 26.89], [-2.46, -6.1, 26.53], [-7.47, -9.54, 25.69], [-3.19, -7.92, 25.34], [-7.41, -7.22, 24.67], [-3.03, -5.76, 24.08], [-7.58, -9.38, 23.41], [-3.1, -8.06, 23.09], [-6.82, -7.57, 22.22], [-2.36, -6.23, 21.9], [-6.87, -9.88, 21.15], [-2.46, -8.4, 20.74], [-6.76, -7.66, 19.93], [-2.52, -6.1, 19.59], [-7.48, -9.53, 18.66], [-3.12, -8.05, 18.59], [-7.53, -7.2, 17.72]], "relaxed_positions_A": [[-3.62, -2.91, 7.57], [-6.81, -5.83, 7.61], [-5.42, -5.84, 10.32], [-4.95, -2.92, 10.31], [-3.69, -2.93, 13.13], [-6.65, -5.81, 13.15], [-6.06, -5.86, 16.03], [-3.82, -2.84, 16.04], [-6.81, -2.91, 7.57], [-3.62, -5.83, 7.61], [-2.24, -5.84, 10.32], [-1.76, -2.92, 10.31], [-6.95, -2.88, 13.29], [-3.36, -5.86, 13.28], [-3.04, -5.68, 16.69], [-7.06, -2.74, 16.72], [-3.62, -8.75, 7.57], [-6.81, -11.67, 7.61], [-2.24, -0.0, 10.32], [-4.95, -8.76, 10.31], [-3.9, -8.76, 13.18], [-6.6, -11.67, 13.18], [-4.86, -11.52, 15.81], [-5.56, -8.68, 16.81], [-6.81, -8.75, 7.57], [-3.62, -11.67, 7.61], [-5.42, -0.0, 10.32], [-8.13, -8.76, 10.31], [-6.91, -8.75, 13.22], [-9.59, -11.65, 13.24], [-8.02, -11.61, 16.8], [-8.6, -8.73, 15.86], [-5.42, -8.68, 30.88], [-0.34, -0.68, 30.38], [-5.44, -10.99, 30.03], [-2.92, -10.46, 29.24], [-4.72, -9.15, 28.83], [-6.11, -1.09, 28.13], [-4.92, -11.32, 27.59], [-9.13, -10.61, 26.94], [-4.86, -9.01, 26.57], [-0.31, -0.78, 25.73], [-5.59, -10.84, 25.39], [-3.44, -10.13, 24.72], [-5.43, -8.68, 24.13], [-0.42, -0.62, 23.46], [-5.49, -10.98, 23.13], [-9.21, -10.49, 22.26], [-4.73, -9.17, 21.94], [-6.08, -1.14, 21.24], [-4.85, -11.33, 20.74], [-9.14, -10.6, 19.98], [-4.91, -9.0, 19.64], [-0.32, -0.77, 18.73], [-5.55, -10.92, 18.63], [-3.55, -10.1, 17.76], [-7.81, -11.6, 30.88], [-2.73, -3.6, 30.38], [-4.64, -2.23, 30.03], [-2.12, -1.7, 29.24], [-3.93, -0.4, 28.83], [-2.13, -4.01, 28.13], [-4.12, -2.57, 27.59], [-1.97, -1.86, 26.94], [-4.06, -0.26, 26.57], [-2.7, -3.69, 25.73], [-4.8, -2.08, 25.39], [-2.64, -1.38, 24.72], [-7.82, -11.59, 24.13], [-2.81, -3.54, 23.46], [-4.69, -2.23, 23.14], [-2.04, -1.74, 22.27], [-3.93, -0.42, 21.94], [-2.1, -4.05, 21.24], [-4.05, -2.58, 20.76], [-1.97, -1.85, 19.99], [-4.12, -0.25, 19.64], [-2.71, -3.68, 18.72], [-4.73, -2.18, 18.66], [-2.69, -1.32, 17.78], [-7.01, -2.84, 30.88], [-5.12, -6.52, 30.38], [-7.03, -5.15, 30.03], [-4.51, -4.62, 29.24], [-6.32, -3.31, 28.83], [-4.51, -6.93, 28.13], [-6.51, -5.48, 27.59], [-4.36, -4.77, 26.94], [-6.45, -3.18, 26.57], [-5.09, -6.61, 25.73], [-7.19, -5.0, 25.39], [-5.03, -4.3, 24.72], [-7.02, -2.84, 24.13], [-5.2, -6.46, 23.46], [-7.08, -5.15, 23.13], [-4.43, -4.66, 22.27], [-6.32, -3.34, 21.94], [-4.49, -6.97, 21.24], [-6.46, -5.5, 20.74], [-4.36, -4.76, 19.99], [-6.51, -3.18, 19.64], [-5.1, -6.6, 18.73], [-7.14, -5.09, 18.61], [-5.11, -4.25, 17.79], [-3.03, -5.76, 30.88], [-7.51, -9.44, 30.38], [-3.05, -8.07, 30.03], [-6.9, -7.54, 29.24], [-2.33, -6.23, 28.83], [-6.9, -9.85, 28.13], [-2.53, -8.4, 27.59], [-6.74, -7.69, 26.94], [-2.47, -6.09, 26.57], [-7.48, -9.53, 25.73], [-3.2, -7.92, 25.39], [-7.42, -7.22, 24.72], [-3.04, -5.76, 24.13], [-7.58, -9.38, 23.46], [-3.1, -8.07, 23.13], [-6.82, -7.58, 22.26], [-2.34, -6.26, 21.93], [-6.88, -9.89, 21.23], [-2.48, -8.41, 20.72], [-6.75, -7.68, 19.98], [-2.54, -6.09, 19.63], [-7.5, -9.51, 18.72], [-3.17, -8.01, 18.59], [-7.54, -7.18, 17.76]], "largest_force_eV_per_A": 0.022}, "notes_on_the_results": {"warnings": ["In the joined cell, through much of the slab of Sn, some distances between neighbours have changed by about 0.3 Å beyond any strain, so it may no longer have the structure that is named."]}, "run_times": ["structure search with the learned potential PET-MAD and D3 (128 atoms): 265 s on 16 vCPUs (AMD EPYC).", "r²SCAN+rVV10 relaxation of a slab in our DFT code, 7 runs (32 to 128 atoms): 77 to 752 s each on 16 vCPUs (Intel Xeon).", "r²SCAN+rVV10 single point of a slab in our DFT code, 7 runs (32 to 128 atoms): 52 to 765 s each on 16 vCPUs (Intel Xeon)."]}